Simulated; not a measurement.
{"formula": "PaNp2O6", "space_group": "Immm", "property": "Bader charges", "method": {"name": "r²SCAN+U (U = 1 eV on Np), with Bader's analysis of the density", "program": "our DFT code", "known_error": "In our tests on over 100 crystals, our DFT code's and VASP's mean charges of an element differed by 0.01 e in the median, and by about 0.3 e at most, in perchlorates, where our DFT code's match a calculation with all the electrons."}, "notes": ["A Bader charge is not an oxidation state: in a salt it's usually smaller, and in an alloy it also counts how the atoms share the space.", "Our own script averages the atoms' charges, and gives any maximum of the density on a bond between two like atoms of a non-metal or metalloid to those atoms.", "Electrons between the atoms, as in an electride, count as an atom's unless the density has a maximum there.", "The values leave out spin–orbit coupling.", "The remaining notes are on the crystal's structure and ground state.", "Few compounds of Pa have been made, so a missing competing phase is likelier than usual.", "The ground state's moments on neptunium are the spins alone, without the orbital moments that spin–orbit coupling brings. The real moments on neptunium, and their order, may be quite different, or they may vanish.", "r²SCAN+U can choose the wrong magnetic order, or give one to a crystal that really has none."], "caution": "The crystal's structure or ground state is in some doubt; see the notes after the results.", "values": {"mean_charges_e": {"Pa": 2.96, "Np": 2.41, "O": -1.3}, "mean_basin_volumes_Å3": {"Pa": 15.1, "Np": 16.4, "O": 12.4}}, "structure": {"cell": {"a": 3.848, "b": 5.475, "c": 11.605}, "sites": [["Pa", "2a", 0, 0, 0], ["Np", "4i", 0, 0, 0.3335], ["O", "4h", 0, 0.2635, 0.5], ["O", "8l", 0, 0.2443, 0.1602]], "relaxed_in": "r²SCAN+U (U = 1 eV on Np)", "starting_structure": "a calculated one from the Alexandria database"}, "ground_state": {"method": "r²SCAN+U", "program": "our DFT code", "energy_above_hull_meV_per_atom": 6, "magnetic_order": "antiferromagnetic", "kind_of_order_is_decided_in_this_method": false}, "notes_on_the_results": {"notes": ["The remaining notes are on the crystal's structure and ground state.", "The magnetic order is undecided, since the lowest states are too close to rank with confidence.", "An order of the f orbitals shifts atoms by up to 0.01 Å, which is averaged out in the structure that is given.", "r²SCAN puts the filled 5f levels of protactinium too high and the empty ones too low, which can close a gap. Such salts are usually insulators, so the real crystal may well have a gap."]}, "run_times": {"this_property": ["Our DFT code, r²SCAN+U single point with Bader charges (18 atoms, 480 k-points, spin-polarised): 3.0 min on 16 vCPUs (Intel Xeon)."]}}